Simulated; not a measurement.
{"material": "amorphous Ba₀.₉Ti₀.₁O₁.₁ on GaN", "family": "amorphous insulators on GaN and silicon carbide", "design": {"channel": "GaN", "host": "Ba", "guest": "Ti", "share": 0.1, "nitrogen": 0}, "what": "one periodic stack of amorphous Ba₀.₉Ti₀.₁O₁.₁ and GaN(0001), with two interfaces", "formula": "Ba41Ga120Ti5H18N120O60", "method": "Quenched from the melt with the learned potential PET-MAD, and partly relaxed in r²SCAN with the channel's inner planes held. The barriers use this stack's line-up, HSE06 edges for the channel, and dielectric-dependent PBE0 edges for the vibrating glass. The channel is two mirrored halves, whose backs are capped with hydrogen and face each other across a gap.", "check_against_measurements": {"summary": "Barriers for holes were compared with 18 photoemission values from three groups, mostly of simple oxides on GaN. A change of insulator within one group's values was 0.63 eV off, against 1.03 eV for predicting no change, but among the metal oxides alone it was hardly better than predicting no change. Barriers for electrons failed the same check (1.6 eV off, no better than no change), and oxynitrides, the interface's own dipole and the other properties are unchecked.", "properties": {"barrier for holes": {"bar": "missed, with an error in a change of 0.63 eV, where 0.5 was allowed and predicting no change gives 1.03", "least_change_taken_as_resolved": "0.65 eV"}}, "failed": {"barrier for electrons": "an error in a change of 1.63 eV, against a bar of 0.50 and 1.60 for predicting no change"}}, "known_limit": "Against 12 measured cases on GaN and SiC, ten of this method's conduction edges were within about 0.8 eV, as often high as low. MgO's was about 3 eV too low, and that of an oxide of Al and Ti 1.5 eV too high. So a change in the barrier for electrons between insulators was no better than predicting none.", "caveats": ["By our own rule, a cell is partly crystallised if its cations' strongest Bragg peak is over half a perfect crystal's. Glassy ones have 0.15 to 0.4 of it, and some lie between.", "The hybrid's gaps of these glasses can miss those of real films by about 2 eV either way. Silica's is 9.9 eV against a measured 8.9 (Afanas'ev and Stesmans, 2000), and MgO's barriers on GaN are 2.3 eV for holes and 0.1 for electrons, against a measured 1.2 and 2.8 (Supardan and colleagues, 2019)."], "quench_ps": 13.8, "partly_crystallised": false, "strongest_bragg_peak_of_the_cations": 0.261, "barriers_ev": {"electrons": 1.117, "holes": -0.108}, "r2scan_gap_at_one_k_point_ev": 1.453, "largest_force_left_ev_angstrom": 0.15, "structure_from_learned_potential": {"lattice_angstrom": [[9.567, 5.524, 0.0], [-9.567, 5.524, 0.0], [0.0, 0.0, 54.335]], "sites_fractional": [["Ga", 0.9978, 0.4971, 0.5185], ["Ga", 0.1773, 0.8301, 0.519], ["Ga", 0.9901, 0.9878, 0.5194], ["Ga", 0.163, 0.3325, 0.5186], ["Ga", 0.3469, 0.6648, 0.5137], ["Ga", 0.3328, 0.1709, 0.5201], ["Ga", 0.5001, 0.5198, 0.5142], ["Ga", 0.6486, 0.8189, 0.5131], ["Ga", 0.5148, 0.0097, 0.515], ["Ga", 0.6645, 0.3425, 0.5081], ["Ga", 0.8219, 0.6564, 0.518], ["Ga", 0.807, 0.1494, 0.5166], ["N", 0.1717, 0.6609, 0.5059], ["N", 0.34, 0.0056, 0.5067], ["N", 0.1601, 0.1605, 0.5072], ["N", 0.3244, 0.4908, 0.5025], ["N", 0.4966, 0.8399, 0.502], ["N", 0.4957, 0.3428, 0.5057], ["N", 0.6714, 0.6685, 0.502], ["N", 0.8233, 0.9911, 0.5057], ["N", 0.6655, 0.178, 0.5013], ["N", 0.8372, 0.5027, 0.5037], ["N", 0.0011, 0.8245, 0.5073], ["N", 0.9869, 0.3214, 0.5074], ["Ga", 0.1671, 0.6663, 0.4693], ["Ga", 0.3336, 0.0007, 0.4697], ["Ga", 0.1654, 0.1658, 0.4702], ["Ga", 0.3312, 0.4981, 0.4674], ["Ga", 0.4993, 0.8342, 0.4668], ["Ga", 0.4959, 0.3335, 0.4681], ["Ga", 0.6683, 0.6667, 0.467], ["Ga", 0.8336, 0.9994, 0.469], ["Ga", 0.6671, 0.1664, 0.4663], ["Ga", 0.8368, 0.5032, 0.4677], ["Ga", 0.0005, 0.8323, 0.4702], ["Ga", 0.9986, 0.332, 0.47], ["N", 0.0, 0.5, 0.4568], ["N", 0.1667, 0.8333, 0.4568], ["N", 0.0, 0.0, 0.4568], ["N", 0.1667, 0.3333, 0.4568], ["N", 0.3333, 0.6667, 0.4568], ["N", 0.3333, 0.1667, 0.4568], ["N", 0.5, 0.5, 0.4568], ["N", 0.6667, 0.8333, 0.4568], ["N", 0.5, 0.0, 0.4568], ["N", 0.6667, 0.3333, 0.4568], ["N", 0.8333, 0.6667, 0.4568], ["N", 0.8333, 0.1667, 0.4568], ["Ga", 0.0, 0.5, 0.4208], ["Ga", 0.1667, 0.8333, 0.4208], ["Ga", 0.0, 0.0, 0.4208], ["Ga", 0.1667, 0.3333, 0.4208], ["Ga", 0.3333, 0.6667, 0.4208], ["Ga", 0.3333, 0.1667, 0.4208], ["Ga", 0.5, 0.5, 0.4208], ["Ga", 0.6667, 0.8333, 0.4208], ["Ga", 0.5, 0.0, 0.4208], ["Ga", 0.6667, 0.3333, 0.4208], ["Ga", 0.8333, 0.6667, 0.4208], ["Ga", 0.8333, 0.1667, 0.4208], ["N", 0.1667, 0.6667, 0.409], ["N", 0.3333, 1.0, 0.409], ["N", 0.1667, 0.1667, 0.409], ["N", 0.3333, 0.5, 0.409], ["N", 0.5, 0.8333, 0.409], ["N", 0.5, 0.3333, 0.409], ["N", 0.6667, 0.6667, 0.409], ["N", 0.8333, 1.0, 0.409], ["N", 0.6667, 0.1667, 0.409], ["N", 0.8333, 0.5, 0.409], ["N", 0.0, 0.8333, 0.409], ["N", 1.0, 0.3333, 0.409], ["Ga", 0.1667, 0.6667, 0.373], ["Ga", 0.3333, 1.0, 0.373], ["Ga", 0.1667, 0.1667, 0.373], ["Ga", 0.3333, 0.5, 0.373], ["Ga", 0.5, 0.8333, 0.373], ["Ga", 0.5, 0.3333, 0.373], ["Ga", 0.6667, 0.6667, 0.373], ["Ga", 0.8333, 1.0, 0.373], ["Ga", 0.6667, 0.1667, 0.373], ["Ga", 0.8333, 0.5, 0.373], ["Ga", 0.0, 0.8333, 0.373], ["Ga", 1.0, 0.3333, 0.373], ["N", 0.0, 0.5, 0.3612], ["N", 0.1667, 0.8333, 0.3612], ["N", 0.0, 0.0, 0.3612], ["N", 0.1667, 0.3333, 0.3612], ["N", 0.3333, 0.6667, 0.3612], ["N", 0.3333, 0.1667, 0.3612], ["N", 0.5, 0.5, 0.3612], ["N", 0.6667, 0.8333, 0.3612], ["N", 0.5, 0.0, 0.3612], ["N", 0.6667, 0.3333, 0.3612], ["N", 0.8333, 0.6667, 0.3612], ["N", 0.8333, 0.1667, 0.3612], ["Ga", 0.0, 0.5, 0.3252], ["Ga", 0.1667, 0.8333, 0.3252], ["Ga", 0.0, 0.0, 0.3252], ["Ga", 0.1667, 0.3333, 0.3252], ["Ga", 0.3333, 0.6667, 0.3252], ["Ga", 0.3333, 0.1667, 0.3252], ["Ga", 0.5, 0.5, 0.3252], ["Ga", 0.6667, 0.8333, 0.3252], ["Ga", 0.5, 0.0, 0.3252], ["Ga", 0.6667, 0.3333, 0.3252], ["Ga", 0.8333, 0.6667, 0.3252], ["Ga", 0.8333, 0.1667, 0.3252], ["N", 0.1667, 0.6667, 0.3134], ["N", 0.3333, 1.0, 0.3134], ["N", 0.1667, 0.1667, 0.3134], ["N", 0.3333, 0.5, 0.3134], ["N", 0.5, 0.8333, 0.3134], ["N", 0.5, 0.3333, 0.3134], ["N", 0.6667, 0.6667, 0.3134], ["N", 0.8333, 1.0, 0.3134], ["N", 0.6667, 0.1667, 0.3134], ["N", 0.8333, 0.5, 0.3134], ["N", 0.0, 0.8333, 0.3134], ["N", 1.0, 0.3333, 0.3134], ["H", 0.3333, 1.0, 0.2946], ["H", 0.1667, 0.1667, 0.2946], ["H", 0.3333, 0.5, 0.2946], ["H", 0.5, 0.8333, 0.2946], ["H", 0.6667, 0.6667, 0.2946], ["H", 0.6667, 0.1667, 0.2946], ["H", 0.8333, 0.5, 0.2946], ["H", 0.0, 0.8333, 0.2946], ["H", 1.0, 0.3333, 0.2946], ["Ga", 0.0022, 0.5043, 0.9966], ["Ga", 0.1669, 0.8338, 0.0101], ["Ga", 0.007, 0.0033, 0.9983], ["Ga", 0.1583, 0.3335, 0.9973], ["Ga", 0.3373, 0.6862, 0.0019], ["Ga", 0.3345, 0.1706, 0.9974], ["Ga", 0.495, 0.5086, 0.9982], ["Ga", 0.6733, 0.832, 0.0085], ["Ga", 0.486, 0.9781, 0.0024], ["Ga", 0.6659, 0.331, 0.9978], ["Ga", 0.8311, 0.6635, 0.9966], ["Ga", 0.8186, 0.1559, 0.9981], ["N", 0.164, 0.665, 0.0137], ["N", 0.3335, 0.0035, 0.0131], ["N", 0.1687, 0.1715, 0.0107], ["N", 0.3256, 0.5065, 0.0104], ["N", 0.5088, 0.8315, 0.0157], ["N", 0.4997, 0.3397, 0.0099], ["N", 0.6691, 0.6631, 0.0123], ["N", 0.8398, 0.0014, 0.012], ["N", 0.6529, 0.1563, 0.0112], ["N", 0.8341, 0.5002, 0.0102], ["N", 0.997, 0.8317, 0.0116], ["N", 0.9883, 0.3288, 0.0097], ["Ga", 0.1653, 0.6625, 0.0493], ["Ga", 0.3363, 0.0044, 0.0491], ["Ga", 0.1678, 0.1682, 0.0467], ["Ga", 0.332, 0.4996, 0.0468], ["Ga", 0.4998, 0.8331, 0.0506], ["Ga", 0.5005, 0.3342, 0.0464], ["Ga", 0.6667, 0.6627, 0.0484], ["Ga", 0.837, 0.0037, 0.0484], ["Ga", 0.6661, 0.1668, 0.0472], ["Ga", 0.834, 0.4999, 0.0463], ["Ga", 0.9954, 0.8328, 0.0482], ["Ga", 0.9988, 0.3332, 0.0463], ["N", 0.0, 0.5, 0.0596], ["N", 0.1667, 0.8333, 0.0596], ["N", 0.0, 0.0, 0.0596], ["N", 0.1667, 0.3333, 0.0596], ["N", 0.3333, 0.6667, 0.0596], ["N", 0.3333, 0.1667, 0.0596], ["N", 0.5, 0.5, 0.0596], ["N", 0.6667, 0.8333, 0.0596], ["N", 0.5, 0.0, 0.0596], ["N", 0.6667, 0.3333, 0.0596], ["N", 0.8333, 0.6667, 0.0596], ["N", 0.8333, 0.1667, 0.0596], ["Ga", 0.0, 0.5, 0.0956], ["Ga", 0.1667, 0.8333, 0.0956], ["Ga", 0.0, 0.0, 0.0956], ["Ga", 0.1667, 0.3333, 0.0956], ["Ga", 0.3333, 0.6667, 0.0956], ["Ga", 0.3333, 0.1667, 0.0956], ["Ga", 0.5, 0.5, 0.0956], ["Ga", 0.6667, 0.8333, 0.0956], ["Ga", 0.5, 0.0, 0.0956], ["Ga", 0.6667, 0.3333, 0.0956], ["Ga", 0.8333, 0.6667, 0.0956], ["Ga", 0.8333, 0.1667, 0.0956], ["N", 0.1667, 0.6667, 0.1074], ["N", 0.3333, 1.0, 0.1074], ["N", 0.1667, 0.1667, 0.1074], ["N", 0.3333, 0.5, 0.1074], ["N", 0.5, 0.8333, 0.1074], ["N", 0.5, 0.3333, 0.1074], ["N", 0.6667, 0.6667, 0.1074], ["N", 0.8333, 1.0, 0.1074], ["N", 0.6667, 0.1667, 0.1074], ["N", 0.8333, 0.5, 0.1074], ["N", 0.0, 0.8333, 0.1074], ["N", 1.0, 0.3333, 0.1074], ["Ga", 0.1667, 0.6667, 0.1434], ["Ga", 0.3333, 1.0, 0.1434], ["Ga", 0.1667, 0.1667, 0.1434], ["Ga", 0.3333, 0.5, 0.1434], ["Ga", 0.5, 0.8333, 0.1434], ["Ga", 0.5, 0.3333, 0.1434], ["Ga", 0.6667, 0.6667, 0.1434], ["Ga", 0.8333, 1.0, 0.1434], ["Ga", 0.6667, 0.1667, 0.1434], ["Ga", 0.8333, 0.5, 0.1434], ["Ga", 0.0, 0.8333, 0.1434], ["Ga", 1.0, 0.3333, 0.1434], ["N", 0.0, 0.5, 0.1552], ["N", 0.1667, 0.8333, 0.1552], ["N", 0.0, 0.0, 0.1552], ["N", 0.1667, 0.3333, 0.1552], ["N", 0.3333, 0.6667, 0.1552], ["N", 0.3333, 0.1667, 0.1552], ["N", 0.5, 0.5, 0.1552], ["N", 0.6667, 0.8333, 0.1552], ["N", 0.5, 0.0, 0.1552], ["N", 0.6667, 0.3333, 0.1552], ["N", 0.8333, 0.6667, 0.1552], ["N", 0.8333, 0.1667, 0.1552], ["Ga", 0.0, 0.5, 0.1912], ["Ga", 0.1667, 0.8333, 0.1912], ["Ga", 0.0, 0.0, 0.1912], ["Ga", 0.1667, 0.3333, 0.1912], ["Ga", 0.3333, 0.6667, 0.1912], ["Ga", 0.3333, 0.1667, 0.1912], ["Ga", 0.5, 0.5, 0.1912], ["Ga", 0.6667, 0.8333, 0.1912], ["Ga", 0.5, 0.0, 0.1912], ["Ga", 0.6667, 0.3333, 0.1912], ["Ga", 0.8333, 0.6667, 0.1912], ["Ga", 0.8333, 0.1667, 0.1912], ["N", 0.1667, 0.6667, 0.203], ["N", 0.3333, 1.0, 0.203], ["N", 0.1667, 0.1667, 0.203], ["N", 0.3333, 0.5, 0.203], ["N", 0.5, 0.8333, 0.203], ["N", 0.5, 0.3333, 0.203], ["N", 0.6667, 0.6667, 0.203], ["N", 0.8333, 1.0, 0.203], ["N", 0.6667, 0.1667, 0.203], ["N", 0.8333, 0.5, 0.203], ["N", 0.0, 0.8333, 0.203], ["N", 1.0, 0.3333, 0.203], ["H", 0.3333, 1.0, 0.2218], ["H", 0.1667, 0.1667, 0.2218], ["H", 0.3333, 0.5, 0.2218], ["H", 0.5, 0.8333, 0.2218], ["H", 0.6667, 0.6667, 0.2218], ["H", 0.6667, 0.1667, 0.2218], ["H", 0.8333, 0.5, 0.2218], ["H", 0.0, 0.8333, 0.2218], ["H", 1.0, 0.3333, 0.2218], ["O", 0.9864, 0.5191, 0.7706], ["Ba", 0.453, 0.2271, 0.6385], ["O", 0.5763, 0.5662, 0.7327], ["O", 0.396, 0.4048, 0.913], ["O", 0.498, 0.6721, 0.537], ["O", 0.6219, 0.1997, 0.9081], ["O", 0.3958, 0.9012, 0.7767], ["Ba", 0.4848, 0.4573, 0.5774], ["O", 0.9516, 0.9545, 0.5522], ["O", 0.2686, 0.9327, 0.9145], ["O", 0.3619, 0.194, 0.5533], ["O", 0.3324, 0.4089, 0.8611], ["O", 0.3117, 0.9414, 0.6194], ["O", 0.2003, 0.3822, 0.551], ["Ba", 0.1102, 0.1733, 0.5788], ["Ba", 0.8274, 0.349, 0.8079], ["Ba", 0.2633, 0.7652, 0.8835], ["Ba", 0.0366, 0.2698, 0.8628], ["Ba", 0.6557, 0.0064, 0.8853], ["O", 0.6606, 0.4376, 0.6078], ["O", 0.681, 0.3209, 0.9647], ["O", 0.184, 0.2147, 0.7535], ["Ba", 0.3019, 0.5758, 0.9458], ["O", 0.7369, 0.3705, 0.7391], ["O", 0.9426, 0.0158, 0.6904], ["Ba", 0.1501, 0.3904, 0.7783], ["Ti", 0.3492, 0.496, 0.8904], ["Ba", 0.7748, 0.6238, 0.7629], ["O", 0.5317, 0.0998, 0.6794], ["O", 0.0566, 0.555, 0.9646], ["Ba", 0.1711, 0.1788, 0.9349], ["O", 0.4902, 0.719, 0.6684], ["O", 0.8919, 0.0903, 0.9131], ["Ti", 0.8153, 0.1384, 0.6141], ["Ba", 0.0141, 0.785, 0.6919], ["Ba", 0.1672, 0.7955, 0.7531], ["O", 0.4069, 0.5005, 0.7875], ["O", 0.8322, 0.6812, 0.9632], ["Ba", 0.2503, 0.6199, 0.6942], ["O", 0.1721, 0.4616, 0.8984], ["Ba", 0.7688, 0.3543, 0.5757], ["O", 0.5639, 0.315, 0.8087], ["O", 0.2978, 0.8672, 0.7112], ["O", 0.6769, 0.9397, 0.7287], ["Ba", 0.8297, 0.1628, 0.6932], ["Ba", 0.2072, 0.5848, 0.5752], ["O", 0.7234, 0.1222, 0.7886], ["Ba", 0.4944, 0.0479, 0.8157], ["Ba", 0.5119, 0.4948, 0.8251], ["O", 0.1676, 0.7131, 0.6578], ["Ba", 0.3275, 0.4872, 0.6417], ["O", 0.0984, 0.3791, 0.6711], ["Ti", 0.3692, 0.0386, 0.6966], ["O", 0.2881, 0.2749, 0.6135], ["O", 0.2358, 0.0391, 0.6768], ["Ba", 0.9728, 0.7474, 0.5725], ["O", 0.6471, 0.0731, 0.5987], ["O", 0.0299, 0.2959, 0.8177], ["Ba", 0.926, 0.0177, 0.7476], ["O", 0.6475, 0.0503, 0.5418], ["Ba", 0.5913, 0.0854, 0.7477], ["O", 0.9527, 0.8133, 0.7381], ["O", 0.1488, 0.3371, 0.9638], ["Ba", 0.9441, 0.4533, 0.6461], ["Ba", 0.7815, 0.9026, 0.945], ["O", 0.2122, 0.8239, 0.5522], ["O", 0.7735, 0.1156, 0.8485], ["O", 0.0766, 0.6512, 0.6081], ["Ba", 0.4171, 0.1611, 0.8856], ["O", 0.411, 0.3677, 0.67], ["Ba", 0.8922, 0.3051, 0.938], ["O", 0.4139, 0.9715, 0.8607], ["O", 0.3354, 0.1406, 0.9647], ["O", 0.0275, 0.579, 0.7188], ["O", 0.0068, 0.8365, 0.6329], ["O", 0.9415, 0.3114, 0.6026], ["Ba", 0.7301, 0.6526, 0.6338], ["O", 0.7645, 0.0937, 0.9666], ["Ba", 0.6135, 0.41, 0.6997], ["Ba", 0.2082, 0.236, 0.7039], ["Ti", 0.146, 0.7944, 0.6302], ["O", 0.4518, 0.689, 0.8932], ["O", 0.8733, 0.0134, 0.608], ["Ti", 0.9251, 0.4369, 0.7401], ["O", 0.9588, 0.2945, 0.735], ["Ba", 0.6246, 0.4735, 0.9396], ["O", 0.9823, 0.5141, 0.5514], ["O", 0.7459, 0.5951, 0.5491], ["O", 0.4046, 0.1674, 0.7205], ["O", 0.0098, 0.9863, 0.965], ["O", 0.3786, 0.8288, 0.9761], ["Ba", 0.0555, 0.0806, 0.6472], ["O", 0.8017, 0.5722, 0.6693], ["O", 0.7896, 0.1491, 0.6464], ["O", 0.7401, 0.8006, 0.7874], ["Ba", 0.5094, 0.9152, 0.6447], ["Ba", 0.4088, 0.0228, 0.5756], ["Ba", 0.5223, 0.7431, 0.7667], ["O", 0.5005, 0.5633, 0.9664], ["Ba", 0.6737, 0.8652, 0.5745], ["O", 0.4911, 0.6628, 0.6004], ["Ba", 0.4341, 0.3143, 0.7625], ["Ba", 0.104, 0.8119, 0.9518], ["Ba", 0.5037, 0.072, 0.9468], ["Ba", 0.6736, 0.7672, 0.7002], ["Ba", 0.8453, 0.0286, 0.8126]]}, "structure_after_r2scan": {"lattice_angstrom": [[9.567, 5.524, 0.0], [-9.567, 5.524, 0.0], [0.0, 0.0, 54.335]], "sites_fractional": [["Ga", 0.9983, 0.4961, 0.5186], ["Ga", 0.1752, 0.829, 0.5187], ["Ga", 0.9921, 0.9868, 0.5195], ["Ga", 0.1652, 0.329, 0.519], ["Ga", 0.3474, 0.6641, 0.5145], ["Ga", 0.3393, 0.168, 0.5202], ["Ga", 0.5026, 0.5194, 0.5149], ["Ga", 0.6487, 0.8183, 0.5142], ["Ga", 0.5161, 0.0082, 0.5147], ["Ga", 0.6662, 0.3435, 0.5091], ["Ga", 0.8226, 0.6564, 0.5173], ["Ga", 0.8096, 0.1493, 0.5166], ["N", 0.1721, 0.6596, 0.5059], ["N", 0.341, 0.0026, 0.5062], ["N", 0.1644, 0.1584, 0.5074], ["N", 0.3261, 0.4907, 0.503], ["N", 0.4972, 0.8378, 0.5021], ["N", 0.497, 0.3422, 0.5056], ["N", 0.6712, 0.669, 0.5019], ["N", 0.8247, 0.9903, 0.5058], ["N", 0.6671, 0.1786, 0.5016], ["N", 0.8387, 0.502, 0.5034], ["N", 0.0008, 0.8238, 0.5066], ["N", 0.9897, 0.3208, 0.5073], ["Ga", 0.1673, 0.666, 0.4696], ["Ga", 0.3338, 0.0003, 0.4698], ["Ga", 0.1661, 0.1653, 0.4705], ["Ga", 0.3314, 0.4981, 0.4679], ["Ga", 0.4994, 0.8337, 0.4671], ["Ga", 0.4964, 0.3337, 0.4685], ["Ga", 0.668, 0.667, 0.4672], ["Ga", 0.8333, 0.9987, 0.4693], ["Ga", 0.6672, 0.167, 0.4666], ["Ga", 0.8366, 0.5026, 0.4678], ["Ga", 0.0002, 0.8321, 0.4701], ["Ga", 0.999, 0.3318, 0.4702], ["N", 0.0, 0.5, 0.4568], ["N", 0.1667, 0.8333, 0.4568], ["N", 0.0, 0.0, 0.4568], ["N", 0.1667, 0.3333, 0.4568], ["N", 0.3333, 0.6667, 0.4568], ["N", 0.3333, 0.1667, 0.4568], ["N", 0.5, 0.5, 0.4568], ["N", 0.6667, 0.8333, 0.4568], ["N", 0.5, 0.0, 0.4568], ["N", 0.6667, 0.3333, 0.4568], ["N", 0.8333, 0.6667, 0.4568], ["N", 0.8333, 0.1667, 0.4568], ["Ga", 0.0, 0.5, 0.4208], ["Ga", 0.1667, 0.8333, 0.4208], ["Ga", 0.0, 0.0, 0.4208], ["Ga", 0.1667, 0.3333, 0.4208], ["Ga", 0.3333, 0.6667, 0.4208], ["Ga", 0.3333, 0.1667, 0.4208], ["Ga", 0.5, 0.5, 0.4208], ["Ga", 0.6667, 0.8333, 0.4208], ["Ga", 0.5, 0.0, 0.4208], ["Ga", 0.6667, 0.3333, 0.4208], ["Ga", 0.8333, 0.6667, 0.4208], ["Ga", 0.8333, 0.1667, 0.4208], ["N", 0.1667, 0.6667, 0.409], ["N", 0.3333, 1.0, 0.409], ["N", 0.1667, 0.1667, 0.409], ["N", 0.3333, 0.5, 0.409], ["N", 0.5, 0.8333, 0.409], ["N", 0.5, 0.3333, 0.409], ["N", 0.6667, 0.6667, 0.409], ["N", 0.8333, 1.0, 0.409], ["N", 0.6667, 0.1667, 0.409], ["N", 0.8333, 0.5, 0.409], ["N", 0.0, 0.8333, 0.409], ["N", 1.0, 0.3333, 0.409], ["Ga", 0.1667, 0.6667, 0.373], ["Ga", 0.3333, 1.0, 0.373], ["Ga", 0.1667, 0.1667, 0.373], ["Ga", 0.3333, 0.5, 0.373], ["Ga", 0.5, 0.8333, 0.373], ["Ga", 0.5, 0.3333, 0.373], ["Ga", 0.6667, 0.6667, 0.373], ["Ga", 0.8333, 1.0, 0.373], ["Ga", 0.6667, 0.1667, 0.373], ["Ga", 0.8333, 0.5, 0.373], ["Ga", 0.0, 0.8333, 0.373], ["Ga", 1.0, 0.3333, 0.373], ["N", 0.0, 0.5, 0.3612], ["N", 0.1667, 0.8333, 0.3612], ["N", 0.0, 0.0, 0.3612], ["N", 0.1667, 0.3333, 0.3612], ["N", 0.3333, 0.6667, 0.3612], ["N", 0.3333, 0.1667, 0.3612], ["N", 0.5, 0.5, 0.3612], ["N", 0.6667, 0.8333, 0.3612], ["N", 0.5, 0.0, 0.3612], ["N", 0.6667, 0.3333, 0.3612], ["N", 0.8333, 0.6667, 0.3612], ["N", 0.8333, 0.1667, 0.3612], ["Ga", 0.0, 0.5, 0.3252], ["Ga", 0.1667, 0.8333, 0.3252], ["Ga", 0.0, 0.0, 0.3252], ["Ga", 0.1667, 0.3333, 0.3252], ["Ga", 0.3333, 0.6667, 0.3252], ["Ga", 0.3333, 0.1667, 0.3252], ["Ga", 0.5, 0.5, 0.3252], ["Ga", 0.6667, 0.8333, 0.3252], ["Ga", 0.5, 0.0, 0.3252], ["Ga", 0.6667, 0.3333, 0.3252], ["Ga", 0.8333, 0.6667, 0.3252], ["Ga", 0.8333, 0.1667, 0.3252], ["N", 0.1667, 0.6667, 0.3134], ["N", 0.3333, 1.0, 0.3134], ["N", 0.1667, 0.1667, 0.3134], ["N", 0.3333, 0.5, 0.3134], ["N", 0.5, 0.8333, 0.3134], ["N", 0.5, 0.3333, 0.3134], ["N", 0.6667, 0.6667, 0.3134], ["N", 0.8333, 1.0, 0.3134], ["N", 0.6667, 0.1667, 0.3134], ["N", 0.8333, 0.5, 0.3134], ["N", 0.0, 0.8333, 0.3134], ["N", 1.0, 0.3333, 0.3134], ["H", 0.3333, 1.0, 0.2946], ["H", 0.1667, 0.1667, 0.2946], ["H", 0.3333, 0.5, 0.2946], ["H", 0.5, 0.8333, 0.2946], ["H", 0.6667, 0.6667, 0.2946], ["H", 0.6667, 0.1667, 0.2946], ["H", 0.8333, 0.5, 0.2946], ["H", 0.0, 0.8333, 0.2946], ["H", 1.0, 0.3333, 0.2946], ["Ga", 0.0027, 0.505, 0.9965], ["Ga", 0.1682, 0.8337, 0.0093], ["Ga", 0.0088, 0.004, 0.9982], ["Ga", 0.1598, 0.3343, 0.9972], ["Ga", 0.338, 0.6863, 0.0017], ["Ga", 0.335, 0.1692, 0.9971], ["Ga", 0.4957, 0.5081, 0.9979], ["Ga", 0.6733, 0.8328, 0.0079], ["Ga", 0.4875, 0.9795, 0.0021], ["Ga", 0.6669, 0.3316, 0.998], ["Ga", 0.8333, 0.6648, 0.9966], ["Ga", 0.8184, 0.155, 0.9983], ["N", 0.1648, 0.6649, 0.0137], ["N", 0.3344, 0.0032, 0.0131], ["N", 0.1705, 0.1724, 0.0107], ["N", 0.3271, 0.5073, 0.0104], ["N", 0.5093, 0.8323, 0.0156], ["N", 0.4998, 0.3393, 0.0099], ["N", 0.6697, 0.664, 0.012], ["N", 0.8409, 0.0012, 0.0121], ["N", 0.6538, 0.1572, 0.0114], ["N", 0.8351, 0.5009, 0.0104], ["N", 0.9987, 0.8324, 0.0117], ["N", 0.989, 0.3291, 0.0097], ["Ga", 0.1653, 0.6629, 0.0491], ["Ga", 0.336, 0.0041, 0.0489], ["Ga", 0.1681, 0.1685, 0.0466], ["Ga", 0.332, 0.4998, 0.0466], ["Ga", 0.5, 0.8332, 0.0503], ["Ga", 0.5004, 0.3342, 0.0462], ["Ga", 0.6668, 0.6629, 0.0481], ["Ga", 0.8371, 0.0034, 0.0482], ["Ga", 0.6658, 0.1667, 0.0471], ["Ga", 0.8341, 0.5001, 0.0463], ["Ga", 0.996, 0.8329, 0.048], ["Ga", 0.9987, 0.3332, 0.0461], ["N", 0.0, 0.5, 0.0596], ["N", 0.1667, 0.8333, 0.0596], ["N", 0.0, 0.0, 0.0596], ["N", 0.1667, 0.3333, 0.0596], ["N", 0.3333, 0.6667, 0.0596], ["N", 0.3333, 0.1667, 0.0596], ["N", 0.5, 0.5, 0.0596], ["N", 0.6667, 0.8333, 0.0596], ["N", 0.5, 0.0, 0.0596], ["N", 0.6667, 0.3333, 0.0596], ["N", 0.8333, 0.6667, 0.0596], ["N", 0.8333, 0.1667, 0.0596], ["Ga", 0.0, 0.5, 0.0956], ["Ga", 0.1667, 0.8333, 0.0956], ["Ga", 0.0, 0.0, 0.0956], ["Ga", 0.1667, 0.3333, 0.0956], ["Ga", 0.3333, 0.6667, 0.0956], ["Ga", 0.3333, 0.1667, 0.0956], ["Ga", 0.5, 0.5, 0.0956], ["Ga", 0.6667, 0.8333, 0.0956], ["Ga", 0.5, 0.0, 0.0956], ["Ga", 0.6667, 0.3333, 0.0956], ["Ga", 0.8333, 0.6667, 0.0956], ["Ga", 0.8333, 0.1667, 0.0956], ["N", 0.1667, 0.6667, 0.1074], ["N", 0.3333, 1.0, 0.1074], ["N", 0.1667, 0.1667, 0.1074], ["N", 0.3333, 0.5, 0.1074], ["N", 0.5, 0.8333, 0.1074], ["N", 0.5, 0.3333, 0.1074], ["N", 0.6667, 0.6667, 0.1074], ["N", 0.8333, 1.0, 0.1074], ["N", 0.6667, 0.1667, 0.1074], ["N", 0.8333, 0.5, 0.1074], ["N", 0.0, 0.8333, 0.1074], ["N", 1.0, 0.3333, 0.1074], ["Ga", 0.1667, 0.6667, 0.1434], ["Ga", 0.3333, 1.0, 0.1434], ["Ga", 0.1667, 0.1667, 0.1434], ["Ga", 0.3333, 0.5, 0.1434], ["Ga", 0.5, 0.8333, 0.1434], ["Ga", 0.5, 0.3333, 0.1434], ["Ga", 0.6667, 0.6667, 0.1434], ["Ga", 0.8333, 1.0, 0.1434], ["Ga", 0.6667, 0.1667, 0.1434], ["Ga", 0.8333, 0.5, 0.1434], ["Ga", 0.0, 0.8333, 0.1434], ["Ga", 1.0, 0.3333, 0.1434], ["N", 0.0, 0.5, 0.1552], ["N", 0.1667, 0.8333, 0.1552], ["N", 0.0, 0.0, 0.1552], ["N", 0.1667, 0.3333, 0.1552], ["N", 0.3333, 0.6667, 0.1552], ["N", 0.3333, 0.1667, 0.1552], ["N", 0.5, 0.5, 0.1552], ["N", 0.6667, 0.8333, 0.1552], ["N", 0.5, 0.0, 0.1552], ["N", 0.6667, 0.3333, 0.1552], ["N", 0.8333, 0.6667, 0.1552], ["N", 0.8333, 0.1667, 0.1552], ["Ga", 0.0, 0.5, 0.1912], ["Ga", 0.1667, 0.8333, 0.1912], ["Ga", 0.0, 0.0, 0.1912], ["Ga", 0.1667, 0.3333, 0.1912], ["Ga", 0.3333, 0.6667, 0.1912], ["Ga", 0.3333, 0.1667, 0.1912], ["Ga", 0.5, 0.5, 0.1912], ["Ga", 0.6667, 0.8333, 0.1912], ["Ga", 0.5, 0.0, 0.1912], ["Ga", 0.6667, 0.3333, 0.1912], ["Ga", 0.8333, 0.6667, 0.1912], ["Ga", 0.8333, 0.1667, 0.1912], ["N", 0.1667, 0.6667, 0.203], ["N", 0.3333, 1.0, 0.203], ["N", 0.1667, 0.1667, 0.203], ["N", 0.3333, 0.5, 0.203], ["N", 0.5, 0.8333, 0.203], ["N", 0.5, 0.3333, 0.203], ["N", 0.6667, 0.6667, 0.203], ["N", 0.8333, 1.0, 0.203], ["N", 0.6667, 0.1667, 0.203], ["N", 0.8333, 0.5, 0.203], ["N", 0.0, 0.8333, 0.203], ["N", 1.0, 0.3333, 0.203], ["H", 0.3333, 1.0, 0.2218], ["H", 0.1667, 0.1667, 0.2218], ["H", 0.3333, 0.5, 0.2218], ["H", 0.5, 0.8333, 0.2218], ["H", 0.6667, 0.6667, 0.2218], ["H", 0.6667, 0.1667, 0.2218], ["H", 0.8333, 0.5, 0.2218], ["H", 0.0, 0.8333, 0.2218], ["H", 1.0, 0.3333, 0.2218], ["O", 0.0345, 0.5729, 0.768], ["Ba", 0.4805, 0.2697, 0.6375], ["O", 0.6169, 0.6134, 0.7335], ["O", 0.4143, 0.3888, 0.9096], ["O", 0.5012, 0.6729, 0.5376], ["O", 0.6496, 0.2065, 0.9092], ["O", 0.4215, 0.9288, 0.7759], ["Ba", 0.4983, 0.4924, 0.5783], ["O", 0.9558, 0.9523, 0.5521], ["O", 0.2863, 0.9279, 0.914], ["O", 0.386, 0.1832, 0.5529], ["O", 0.3779, 0.4694, 0.8594], ["O", 0.3383, 0.9929, 0.6185], ["O", 0.2023, 0.365, 0.5515], ["Ba", 0.1571, 0.158, 0.5787], ["Ba", 0.8496, 0.3799, 0.8002], ["Ba", 0.3053, 0.7749, 0.8829], ["Ba", 0.0827, 0.3146, 0.8584], ["Ba", 0.695, 0.0163, 0.8856], ["O", 0.6862, 0.4791, 0.6064], ["O", 0.6825, 0.3219, 0.9651], ["O", 0.225, 0.2665, 0.751], ["Ba", 0.303, 0.5811, 0.9456], ["O", 0.7758, 0.4103, 0.741], ["O", 0.9834, 0.0693, 0.6923], ["Ba", 0.1877, 0.4369, 0.7773], ["Ti", 0.3852, 0.5126, 0.8913], ["Ba", 0.8151, 0.6667, 0.7631], ["O", 0.5702, 0.1557, 0.6779], ["O", 0.0568, 0.5578, 0.9647], ["Ba", 0.1727, 0.1833, 0.9341], ["O", 0.5274, 0.7705, 0.6692], ["O", 0.9091, 0.0931, 0.9173], ["Ti", 0.8463, 0.1794, 0.6133], ["Ba", 0.0534, 0.8387, 0.691], ["Ba", 0.2011, 0.8409, 0.7521], ["O", 0.4385, 0.5418, 0.7871], ["O", 0.8369, 0.6845, 0.9634], ["Ba", 0.2879, 0.6747, 0.6944], ["O", 0.2089, 0.4818, 0.8991], ["Ba", 0.7465, 0.3555, 0.5749], ["O", 0.6005, 0.3457, 0.8054], ["O", 0.3307, 0.9206, 0.7095], ["O", 0.7148, 0.9924, 0.7274], ["Ba", 0.8577, 0.2057, 0.6937], ["Ba", 0.171, 0.5392, 0.579], ["O", 0.7375, 0.1301, 0.7889], ["Ba", 0.5157, 0.0731, 0.8146], ["Ba", 0.5683, 0.5507, 0.8231], ["O", 0.2084, 0.767, 0.6572], ["Ba", 0.3709, 0.5428, 0.6418], ["O", 0.1469, 0.4288, 0.6704], ["Ti", 0.4078, 0.0944, 0.6955], ["O", 0.3097, 0.3242, 0.6127], ["O", 0.2784, 0.1025, 0.6759], ["Ba", 0.9682, 0.7369, 0.5733], ["O", 0.6718, 0.1002, 0.5996], ["O", 0.0472, 0.334, 0.8151], ["Ba", 0.9752, 0.0771, 0.7435], ["O", 0.6486, 0.0442, 0.5414], ["Ba", 0.6142, 0.1196, 0.7478], ["O", 0.9859, 0.86, 0.7383], ["O", 0.1515, 0.3397, 0.9639], ["Ba", 0.9836, 0.5002, 0.6474], ["Ba", 0.7818, 0.8968, 0.9457], ["O", 0.2009, 0.8222, 0.5516], ["O", 0.8408, 0.1101, 0.8516], ["O", 0.114, 0.6994, 0.6078], ["Ba", 0.444, 0.168, 0.8862], ["O", 0.4791, 0.4368, 0.6676], ["Ba", 0.8935, 0.3011, 0.9386], ["O", 0.4554, 0.9874, 0.8607], ["O", 0.3342, 0.1328, 0.9647], ["O", 0.0541, 0.6245, 0.7159], ["O", 0.035, 0.8804, 0.634], ["O", 0.9468, 0.3605, 0.6031], ["Ba", 0.7505, 0.6815, 0.6359], ["O", 0.7566, 0.0867, 0.9674], ["Ba", 0.6612, 0.4575, 0.7001], ["Ba", 0.2571, 0.301, 0.7026], ["Ti", 0.1764, 0.8423, 0.6298], ["O", 0.4916, 0.7001, 0.8999], ["O", 0.9205, 0.0718, 0.6046], ["Ti", 0.9658, 0.4857, 0.7383], ["O", 0.0057, 0.3481, 0.7334], ["Ba", 0.6328, 0.4771, 0.9396], ["O", 0.9755, 0.5046, 0.5514], ["O", 0.7416, 0.5872, 0.5475], ["O", 0.4477, 0.221, 0.7196], ["O", 0.0146, 0.9887, 0.9652], ["O", 0.3772, 0.8289, 0.9761], ["Ba", 0.0784, 0.1308, 0.6476], ["O", 0.8471, 0.6107, 0.6689], ["O", 0.8331, 0.1748, 0.6462], ["O", 0.7471, 0.7883, 0.7966], ["Ba", 0.5403, 0.9628, 0.6456], ["Ba", 0.4156, 0.9933, 0.575], ["Ba", 0.5624, 0.7843, 0.7695], ["O", 0.5007, 0.559, 0.966], ["Ba", 0.709, 0.8981, 0.5757], ["O", 0.5338, 0.7004, 0.6017], ["Ba", 0.4736, 0.3625, 0.7621], ["Ba", 0.115, 0.8208, 0.9511], ["Ba", 0.511, 0.0726, 0.9464], ["Ba", 0.7089, 0.8119, 0.7014], ["Ba", 0.881, 0.0519, 0.8112]]}, "definitions": "The barrier for holes is the channel's valence edge less the insulator's, and that for electrons is the insulator's conduction edge less the channel's. By our own rule, the glass's valence edge passes over one filled level for every 20 anions, which in oxides usually puts it 0.2 to 0.7 eV under the highest, and with nitrogen can put it further. Its conduction edge passes over up to as many empty levels that are spread over fewer than ten atoms.", "run_times": ["r²SCAN and HSE06 on the channel's crystal (4 atoms): 11 s on 16 vCPUs (Intel Xeon).", "melt, quench and vibrations of the glass with PET-MAD, 6 runs (90 atoms): 730 to 1,107 s each on 4 vCPUs (AMD EPYC, Intel Xeon).", "r²SCAN relaxation of the glass in the DFT code, 6 runs (90 atoms): 217 to 2,051 s each on 16 vCPUs (Intel Xeon).", "levels of the glass in the DFT code, once with HSE06 and twice with dielectric-dependent PBE0, 6 runs (90 atoms): 488 to 1,690 s each on 16 vCPUs (Intel Xeon).", "melt and quench of the insulator on the channel with PET-MAD, 10 runs (274 atoms): 467 to 1,248 s each on 16 vCPUs (AMD EPYC, Intel Xeon).", "r²SCAN relaxation of the stack in the DFT code, 10 runs (364 atoms): 700 to 2,162 s each on 16 vCPUs (Intel Xeon)."]}